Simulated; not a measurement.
{"formula": "SrLuCuS3", "space_group": "Cmcm", "property": "point defect", "of": {"defect": "Sr on Lu's site"}, "method": {"name": "r²SCAN supercell at one k-point, searched from several starting structures in PBEsol, corrected for its size, and set against HSE06's band edges", "program": "VASP 6.6.1, with our DFT code for the band edges and the permittivity, and pydefect 0.10.1 for the correction"}, "notes": ["Charges from +1 to −1 were calculated, in a supercell of 60 atoms whose images lie 10.0 Å apart. There, at one mean-value k-point, away from Γ, VASP relaxed eight defect structures with PBEsol, and then, with r²SCAN, the best at each charge that the defect held. A relaxation stops, often at its first step in the second functional, once it is predicted to gain under 4 meV more in the first or 8 meV in the second, and that gain is counted. One that runs out of steps may have up to 50 meV left. The size correction (after Kumagai and Oba) uses a static permittivity of 11.7 to 17.7 by axis.", "Only the nearest neighbours are listed, so longer bonds may be left out.", "The remaining notes are on the crystal's structure and ground state.", "r²SCAN puts Cu's and Ag's filled d levels too high, so such a compound's gap is typically 0.6 to 1.1 eV too narrow, and can close."], "values": {"host_band_gap_eV": 2.27, "stable_charges": [0, -1], "transition_levels": [{"charges": "0/-1", "above_valence_band_eV": 0.05, "below_conduction_band_eV": 2.22, "kind": "shallow acceptor"}], "formation_energy_with_fermi_level_at_valence_band_top_eV": {"0": 1.45, "-1": 1.5}, "formation_energy_with_fermi_level_in_mid_gap_eV": 0.36, "growth_for_these_energies": {"favours_the_defect": "most", "chemical_potentials_from_elements_at_0_K_eV": {"Sr": -4.56, "Lu": -5.66}, "in_equilibrium_with": ["solid SrS from the Materials Project", "solid CuS from the Materials Project"]}, "opposite_growth": {"chemical_potentials_from_elements_at_0_K_eV": {"Sr": -4.39, "Lu": -4.49}, "in_equilibrium_with": ["elemental Cu", "solid Lu₂S₃ (structure by analogy)"], "adds_to_formation_energy_eV": 1.0}}, "structure": {"cell": {"a": 3.889, "b": 12.977, "c": 10.01}, "sites": [["Sr", "4c", 0, 0.2518, 0.25], ["Lu", "4a", 0, 0, 0], ["Cu", "4c", 0, 0.5283, 0.25], ["S", "4c", 0, 0.9256, 0.25], ["S", "8f", 0, 0.3653, 0.5648]], "relaxed_in": "r²SCAN", "starting_structure": "a measured one from the Crystallography Open Database"}, "ground_state": {"method": "r²SCAN", "program": "our DFT code", "energy_above_hull_meV_per_atom": 0, "magnetic_order": "none"}, "notes_on_the_results": {"notes": ["Aligned by the mean electrostatic potential, HSE06's valence-band top lies 0.62 eV below r²SCAN's, and its conduction-band bottom 0.09 eV above r²SCAN's, whose gap is 1.56 eV with the supercell's settings. Unless it is said below, a deep level stays put while those edges move, so its depth changes by that edge's shift.", "The level (0/−1) is shallow: no deeper state of its hole was found by a search that began in PBEsol, and a hydrogen-like model with a calculated band mass of 0.76 free-electron masses binds it by roughly 0.05 eV.", "At a charge of −1, it has 6 S at 2.79 to 2.88 Å and 4 Cu at 3.23 Å, where Lu had 6 S at 2.69 Å and 4 Cu at 3.19 Å.", "With the Fermi level less than 0.77 eV below the conduction-band bottom its energy is below zero, so it would form until it had pushed the Fermi level back.", "The remaining notes are on the crystal's structure and ground state.", "An estimate puts this formula's other structure higher. It rests on a stored DFT result in our DFT code's r²SCAN+rVV10, shifted by a fit to the scale of our DFT code's r²SCAN. Only the shift depends on a structure that a learned potential relaxed."], "on_the_method": {"known_error": "This sort of defect wasn't checked systematically, but donors' levels deeper than 0.1 eV were 0.4 eV from measured ones on average, and anion vacancies' 0.6 eV; formation energies were 0.5 eV off for Schottky and Frenkel pairs, nearly all in halides, and a like calculation of neutral oxygen vacancies was 0.8 eV off."}}, "run_times": {"this_property": ["Our DFT code, r²SCAN single point (12 atoms, 48 k-points): 11 s on 4 vCPUs (Intel Xeon).", "Our DFT code, HSE06 single point (12 atoms, 48 k-points): 44 s on 16 vCPUs (AMD EPYC).", "Our DFT code, r²SCAN single point with band energies (12 atoms, 96 k-points, bands at 4 k-points): 18 s on 4 vCPUs (Intel Xeon).", "Our DFT code, r²SCAN DFPT Γ-point phonons, permittivity and Born charges with their ground state (12 atoms, 81 k-points, further k-points of its own for the field's response): 51 s on 16 vCPUs (AMD EPYC).", "pydefect, finite-size charge corrections, 9 runs: 2 to 4 s each on 4 vCPUs (Intel Xeon), summing to 26 s.", "Its runs, timed or not, include those on the perfect crystal, and any on an element, but not those behind its hull of competing phases."]}}